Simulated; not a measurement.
{"formula": "Zn2MoO4(SeO3)", "space_group": "P2_1", "property": "formation and cohesive energy", "units": {"formation energy": "eV per atom", "cohesive energy": "eV per atom"}, "notes": ["The measured volume is a single paper's, mostly at room temperature, and other papers' can differ from it by 1 or 2%.", "These energies are for 0 K, without zero-point motion, and without spin–orbit coupling unless their method names it.", "The starting structure is a measured one from the Crystallography Open Database, with 22 atoms in the primitive cell.", "The ground states with a U are in PBE+U (U = 4.38 eV on Mo).", "A method without structure_from relaxed the crystal itself. Its time sums all of its runs on this crystal, with any search of magnetic orders. A method with structure_from starts from that ground state, whose runs its time leaves out, and so does one with relaxed_again_from, which then relaxes the crystal by its own method. Runs on elements and free atoms, which many crystals share, are mostly left out too. Machines differ, so like runs' times can differ severalfold. K-points are counted before symmetry."], "caution": "Some of these results are doubtful; see the notes after them.", "calculated": {"the local density approximation": [{"method": "LDA", "program": "our DFT code", "notes": ["Its PAW files were made for PBE, and in tests two programs' LDA formation energies typically differed by 0.01 eV per atom, and by 0.02 in oxides."], "values": {"formation energy": -1.722}, "volume_above_measured_percent": -5.8, "vCPU_hours": 0.37, "longest_run": "Our DFT code, LDA single point with band energies (22 atoms, 36 k-points, bands at 112 k-points): 38 s on 16 vCPUs (AMD EPYC)"}], "GGAs": [{"method": "BLYP", "program": "our DFT code", "caution": "Some of these results are doubtful; see the notes after them.", "values": {"formation energy": -1.584}, "volume_above_measured_percent": 31.3, "vCPU_hours": 0.62, "longest_run": "Our DFT code, BLYP relaxation (22 atoms, 36 k-points, 12 steps): 83 s on 16 vCPUs (Intel Xeon)"}, {"method": "PBE", "program": "VASP 6.6.1", "values": {"formation energy": -1.488}, "volume_above_measured_percent": 8.3}, {"method": "PBE", "program": "our DFT code", "values": {"formation energy": -1.49}, "volume_above_measured_percent": 8.3, "vCPU_hours": 0.33, "longest_run": "Our DFT code, PBE single point (22 atoms, 120 k-points): 39 s on 4 vCPUs (AMD EPYC)"}, {"method": "PBEsol", "program": "our DFT code", "values": {"formation energy": -1.518}, "volume_above_measured_percent": 0.1, "vCPU_hours": 0.29, "longest_run": "Our DFT code, PBEsol single point (22 atoms, 144 k-points): 30 s on 4 vCPUs (AMD EPYC)"}, {"method": "PBEsol", "program": "VASP 6.6.1", "values": {"formation energy": -1.52}, "volume_above_measured_percent": 0.3}, {"method": "revPBE", "program": "our DFT code", "caution": "Some of these results are doubtful; see the notes after them.", "values": {"formation energy": -1.397}, "volume_above_measured_percent": 35.0, "vCPU_hours": 0.34, "longest_run": "Our DFT code, revPBE single point with band energies (22 atoms, 24 k-points, bands at 77 k-points): 28 s on 16 vCPUs (AMD EPYC)"}, {"method": "RPBE", "program": "our DFT code", "caution": "Some of these results are doubtful; see the notes after them.", "values": {"formation energy": -1.405}, "volume_above_measured_percent": 36.3, "vCPU_hours": 0.35, "longest_run": "Our DFT code, RPBE single point (22 atoms, 96 k-points): 43 s on 4 vCPUs (AMD EPYC)"}], "GGAs with dispersion forces": [{"method": "BEEF-vdW", "program": "VASP 6.6.1", "values": {"formation energy": -1.5}, "volume_above_measured_percent": 11.7}, {"method": "optB86b-vdW", "program": "VASP 6.6.1", "values": {"formation energy": -1.582}, "volume_above_measured_percent": 0.6}, {"method": "optB88-vdW", "program": "VASP 6.6.1", "values": {"formation energy": -1.648}, "volume_above_measured_percent": 1.9}, {"method": "PBE+D3", "program": "our DFT code", "caution": "Some of these results are doubtful; see the notes after them.", "values": {"formation energy": -1.489}, "volume_above_measured_percent": 1.8, "vCPU_hours": 0.27, "longest_run": "Our DFT code, PBE+D3 single point (22 atoms, 126 k-points): 41 s on 4 vCPUs (AMD EPYC)"}, {"method": "rev-vdW-DF2", "program": "VASP 6.6.1", "values": {"formation energy": -1.575}, "volume_above_measured_percent": 1.4}, {"method": "revPBE+D3", "program": "our DFT code", "caution": "Some of these results are doubtful; see the notes after them.", "values": {"formation energy": -1.386}, "volume_above_measured_percent": 1.2, "vCPU_hours": 0.2, "longest_run": "Our DFT code, revPBE+D3 single point (22 atoms, 126 k-points): 29 s on 4 vCPUs (AMD EPYC)"}, {"method": "rVV10", "program": "VASP 6.6.1", "values": {"formation energy": -1.607}, "volume_above_measured_percent": 3.3}, {"method": "vdW-DF-cx", "program": "VASP 6.6.1", "values": {"formation energy": -1.524}, "volume_above_measured_percent": -0.3}, {"method": "vdW-DF2", "program": "VASP 6.6.1", "values": {"formation energy": -1.702}, "volume_above_measured_percent": 10.3}, {"method": "vdW-DF3-opt2", "program": "VASP 6.6.1", "values": {"formation energy": -1.602}, "volume_above_measured_percent": 0.4}], "meta-GGAs": [{"method": "LAK", "program": "VASP 6.6.1", "values": {"formation energy": -1.727}, "volume_above_measured_percent": 2.4}, {"method": "MS2", "program": "VASP 6.6.1", "values": {"formation energy": -1.477}, "volume_above_measured_percent": 0.3}, {"method": "revTPSS", "program": "VASP 6.6.1", "notes": ["In our tests this functional took one or more elements, which it isn't run on, to energies that seem too low by over 0.1 eV per atom. A compound could do the same."], "values": {"formation energy": -1.41}, "volume_above_measured_percent": 1.8}, {"method": "r²SCAN", "program": "our DFT code", "values": {"formation energy": -1.624, "cohesive energy": 4.44}, "volume_above_measured_percent": 0.3, "vCPU_hours": 0.38, "longest_run": "Our DFT code, r²SCAN single point with band energies (22 atoms, 36 k-points, bands at 94 k-points): 38 s on 16 vCPUs (Intel Xeon)"}, {"method": "r²SCAN", "program": "VASP 6.6.1", "values": {"formation energy": -1.628, "cohesive energy": 4.42}, "volume_above_measured_percent": 0.4}, {"method": "r²SCAN+D3", "program": "our DFT code", "caution": "Some of these results are doubtful; see the notes after them.", "values": {"formation energy": -1.629}, "volume_above_measured_percent": -2.0, "vCPU_hours": 0.29, "longest_run": "Our DFT code, r²SCAN+D3 single point (22 atoms, 36 k-points, spin-polarised): 33 s on 4 vCPUs (AMD EPYC)"}, {"method": "r²SCAN+D4", "program": "our DFT code", "values": {"formation energy": -1.655}, "volume_above_measured_percent": -1.7, "vCPU_hours": 0.25, "longest_run": "Our DFT code, r²SCAN+D4 single point (22 atoms, 36 k-points, spin-polarised): 32 s on 4 vCPUs (AMD EPYC)"}, {"method": "r²SCAN+rVV10", "program": "our DFT code", "values": {"formation energy": -1.649, "cohesive energy": 4.56}, "volume_above_measured_percent": -2.7, "vCPU_hours": 0.41, "longest_run": "Our DFT code, r²SCAN+rVV10 relaxation (22 atoms, 36 k-points, 7 steps): 34 s on 16 vCPUs (AMD EPYC)"}, {"method": "SCAN", "program": "VASP 6.6.1", "values": {"formation energy": -1.631}, "volume_above_measured_percent": -0.7}], "functionals with a Hubbard U": [{"method": "PBE+U", "program": "our DFT code", "is_fitted_to_such_measurements": true, "notes": ["The reference energies of O₂, F₂, Cl₂ and each metal with a U, and most values of U, were fitted to measured formation enthalpies, which may have included this crystal's."], "values": {"formation energy": -1.672}, "volume_above_measured_percent": 9.1, "vCPU_hours": 0.51, "longest_run": "Our DFT code, PBE+U single point (22 atoms, 120 k-points): 50 s on 4 vCPUs (AMD EPYC)"}], "hybrid functionals": [{"method": "B3LYP", "program": "our DFT code", "caution": "Some of these results are doubtful; see the notes after them.", "values": {"formation energy": -1.636}, "volume_above_measured_percent": 18.7, "vCPU_hours": 1.3, "longest_run": "Our DFT code, B3LYP relaxation (22 atoms, 12 k-points, 13 steps): 2.8 min on 16 vCPUs (AMD EPYC)"}, {"method": "HSE06", "program": "our DFT code", "values": {"formation energy": -1.515}, "volume_above_measured_percent": 3.9, "vCPU_hours": 1.0, "longest_run": "Our DFT code, HSE06 relaxation (22 atoms, 12 k-points, 8 steps): 64 s on 16 vCPUs (AMD EPYC)"}, {"method": "HSE06", "program": "VASP 6.6.1", "values": {"formation energy": -1.511}, "volume_above_measured_percent": 4.2}, {"method": "HSE06+D3", "program": "our DFT code", "caution": "Some of these results are doubtful; see the notes after them.", "values": {"formation energy": -1.497}, "volume_above_measured_percent": -1.8, "vCPU_hours": 1.4, "longest_run": "Our DFT code, HSE06+D3 relaxation (22 atoms, 12 k-points, 7 steps): 2.3 min on 16 vCPUs (Intel Xeon)"}, {"method": "HSEsol", "program": "our DFT code", "values": {"formation energy": -1.552}, "volume_above_measured_percent": -1.4, "vCPU_hours": 2.2, "longest_run": "Our DFT code, HSEsol relaxation (22 atoms, 12 k-points, 7 steps): 5.8 min on 16 vCPUs (AMD EPYC)"}, {"method": "PBE0", "program": "our DFT code", "values": {"formation energy": -1.522}, "volume_above_measured_percent": 3.6, "vCPU_hours": 0.74, "longest_run": "Our DFT code, PBE0 relaxation (22 atoms, 12 k-points, 9 steps): 55 s on 16 vCPUs (AMD EPYC)"}, {"method": "r²SCAN0", "program": "our DFT code", "values": {"formation energy": -1.617}, "volume_above_measured_percent": -0.9, "vCPU_hours": 0.98, "longest_run": "Our DFT code, r²SCAN single point (22 atoms, 144 k-points): 67 s on 16 vCPUs (Intel Xeon)"}, {"method": "r²SCANh", "program": "our DFT code", "values": {"formation energy": -1.621}, "volume_above_measured_percent": -0.2, "vCPU_hours": 0.65, "longest_run": "Our DFT code, r²SCANh single point with band energies (22 atoms, 20 k-points, bands at 2 k-points): 36 s on 16 vCPUs (Intel Xeon)"}]}, "without_a_value": [{"methods": ["AM05 in VASP"], "why": "It ran, and gave no value of this that we count. Its report says: Elemental O couldn't be calculated in AM05, so there is no formation energy."}, {"methods": ["r²SCAN in ABINIT"]}, {"methods": ["r²SCAN-L in VASP"], "why": "Our set-up doesn't run it."}, {"methods": ["OFR2 in VASP"], "why": "Our set-up doesn't run it."}], "notes_on_the_results": {"notes_on_several_methods": [{"methods": ["BLYP", "revPBE", "RPBE", "B3LYP"], "note": "Its relaxation moved far from the starting structure, so its bonding may differ from the real crystal's."}, {"methods": ["PBE+D3", "revPBE+D3", "r²SCAN+D3", "HSE06+D3"], "note": "D3's coefficients change steeply with this crystal's size, which may have given it a false cell, energy, modulus or magnetic order."}]}}